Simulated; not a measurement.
{"formula": "YIrBi", "space_group": "F-43m", "property": "orbital make-up of the electronic states", "method": {"name": "r²SCAN+rVV10, with Löwdin's projections of the states", "program": "our DFT code", "known_error": "In our tests on 61 crystals, our DFT code and VASP agreed within 0.05 eV on a centre and 1 point on a share nine times in ten, but another choice of orbitals often changes a share by 10 to 60% of itself, and typically moves a centre by 0.1 eV, or by 0.3 for an early metal's d and 0.7 for a metal's p."}, "notes": ["Our DFT code projects the states on free atoms' orbitals, made orthogonal by Löwdin's method, and our own script averages over energy, so counts and shares are approximate.", "A shell's centre is the mean energy of the middle 80% of its filled states, over all its element's atoms, and its marks are the means around their 10% and 90% points. Its count includes its share of the bonds, so a formally empty shell has one too.", "Energies are from the Fermi level, and states are counted down to −12 eV, or −17 for Y 4d, Bi 6s and Bi 6p. A shell may have gaps between its marks, so its centre is a mean and needn't be a level. Weight in a distant band can pull a mark far out, and the centre too.", "Densities of states are of both spins, and are converged to about 5%, except beside narrow peaks and in dips. Those at the Fermi level are averaged over about 0.1 eV, so beside a steep edge they take in its tail.", "The rest of the states lies in shells that aren't named, such as most elements' outer s, or in no orbital, as between the atoms. Most metals' empty p shells aren't projected on, so their neighbours' counts and shares take in part of that weight.", "The d shell of Y is wide enough to take in part of the neighbours' states, so its weight in the filled states and at the Fermi level can be too high.", "These states are calculated without spin–orbit coupling, which would split Bi 6p and Ir 5d."], "values": {"filled_shells": {"Y 4d": {"electrons_per_atom": 2.0, "centre_eV": -2.24, "lower_mark_eV": null, "upper_mark_eV": -0.2}, "Ir 5d": {"electrons_per_atom": 8.2, "centre_eV": -2.06, "lower_mark_eV": -3.6, "upper_mark_eV": -0.8}, "Bi 6s": {"electrons_per_atom": 1.6, "centre_eV": -11.18, "lower_mark_eV": -11.5, "upper_mark_eV": -7.8}, "Bi 6p": {"electrons_per_atom": 3.4, "centre_eV": -3.03, "lower_mark_eV": -4.8, "upper_mark_eV": -0.4}}, "states_at_the_fermi_level_per_eV_per_atom": 0.85, "mean_states_per_eV_per_atom_in_ranges_from_the_fermi_level": {"−1.5 to 0 eV": 0.79, "−0.3 to 0 eV": 1.05, "0 to 0.3 eV": 0.77, "0 to 1.5 eV": 0.23}, "shares_at_the_fermi_level_percent": {"Y 4d": 33, "Ir 5d": 32, "Bi 6p": 27, "Bi 6s": 1, "the rest": 8}, "states_at_the_fermi_level_per_eV_per_atom_of_its_element": {"Y 4d": 0.84, "Ir 5d": 0.81, "Bi 6s": 0.021, "Bi 6p": 0.68}}, "structure": {"cell": {"a": 6.632}, "sites": [["Y", "4a", 0, 0, 0], ["Ir", "4c", 0.25, 0.25, 0.25], ["Bi", "4b", 0.5, 0.5, 0.5]], "relaxed_in": "r²SCAN+rVV10", "starting_structure": "a calculated one from the Open Quantum Materials Database"}, "ground_state": {"method": "r²SCAN+rVV10", "program": "our DFT code", "energy_above_hull_meV_per_atom": 110, "magnetic_order": "none"}, "notes_on_the_results": {"notes": ["Part of Y 4d lies far down, among the s bands, which pull its lower mark down to −6.9 eV, so that isn't given as a value.", "Within 1.5 eV of the Fermi level the density of states, per eV and atom and averaged over about 0.1 eV, is highest (1.23) at the lower end of that range. Within 1.5 eV of the Fermi level it is lowest (0.005) at +1.00 eV."]}, "run_times": {"this_property": ["Our DFT code, r²SCAN+rVV10 single point with density of states (3 atoms, 9×9×9 k-mesh, 17×17×17 k-mesh for the density of states): 16 s on 4 vCPUs (Intel Xeon)."]}}